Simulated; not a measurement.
{"formula": "VAl14", "space_group": "P4_2/mnm", "property": "Bader charges", "method": {"name": "r²SCAN, with Bader's analysis of the density", "program": "our DFT code", "known_error": "In our tests on over 100 crystals, our DFT code's and VASP's mean charges of an element differed by 0.01 e in the median, and by about 0.3 e at most, in perchlorates, where our DFT code's match a calculation with all the electrons."}, "notes": ["Sites are numbered by element in the order of the structure's list, and are given only where an element's atoms differ by 0.05 e or more.", "A Bader charge is not an oxidation state: in a salt it's usually smaller, and in an alloy it also counts how the atoms share the space.", "Our own script averages the atoms' charges, and gives any maximum of the density on a bond between two like atoms of a non-metal or metalloid to those atoms.", "Electrons between the atoms, as in an electride, count as an atom's unless the density has a maximum there."], "structure": {"cell": {"a": 9.592, "c": 5.17}, "sites": [["V", "2a", 0, 0, 0], ["Al", "4f", 0.404, 0.404, 0], ["Al", "8i", 0.0721, 0.7362, 0], ["Al", "8i", 0.1304, 0.457, 0], ["Al", "8j", 0.172, 0.172, 0.2504]], "relaxed_in": "r²SCAN", "starting_structure": "a calculated one from the Open Quantum Materials Database"}, "values": {"mean_charges_e": {"V": -0.06, "Al": 0.0}, "charges_of_unlike_sites_e": {"Al1": 0.41, "Al2": -0.02, "Al3": -0.15, "Al4": -0.02}, "mean_basin_volumes_Å3": {"V": 14.7, "Al": 15.9}}, "ground_state": {"method": "r²SCAN", "program": "our DFT code", "energy_above_hull_meV_per_atom": 93, "magnetic_order": "none"}, "run_times": {"this_property": ["Our DFT code, r²SCAN single point with Bader charges (30 atoms, 192 k-points): 36 s on 16 vCPUs (Intel Xeon)."]}}